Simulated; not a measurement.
{"formula": "BaCl2·H2O", "space_group": "Pnma", "property": "point defect", "of": {"defect": "S on Cl's site", "site": ["Cl", "4c", 0.3783, 0.25, 0.8297]}, "method": {"name": "r²SCAN supercell at one k-point, searched from several starting structures in PBEsol, relaxed in VASP, given its energies by single points in our DFT code, corrected for its size, and set against HSE06's band edges", "program": "VASP 6.6.1 for the supercells' structures, with our DFT code for their energies, our DFT code for the band edges and the permittivity, and pydefect 0.10.1 for the correction", "known_error": "Twenty-four acceptors' levels were 0.26 eV from measured ones on average, and mostly too deep; formation energies were 0.5 eV off for Schottky and Frenkel pairs, nearly all in halides, and a like calculation of neutral oxygen vacancies was 0.8 eV off. All those tests but the oxygen vacancies' had VASP's energies for the supercells, and not our DFT code's. The cells weren't relaxed again in our DFT code, which would usually change the energies only slightly. A capture's relaxation and emission peak are more sensitive to that."}, "notes": ["The remaining notes are on the crystal's structure and ground state.", "The gap in r²SCAN is typically 20 to 30% too narrow, by our tests."], "caution": "Some of these results are doubtful; see the notes after them.", "structure": {"cell": {"a": 11, "b": 4.515, "c": 9.124}, "sites": [["Ba", "4c", 0.1916, 0.25, 0.1013], ["O", "4c", 0.1535, 0.25, 0.5912], ["H", "4c", 0.0824, 0.25, 0.6551], ["H", "4c", 0.1185, 0.25, 0.494], ["Cl", "4c", 0.3783, 0.25, 0.8297], ["Cl", "4c", 0.3967, 0.25, 0.377]], "relaxed_in": "r²SCAN", "starting_structure": "a calculated one from the Materials Project"}, "values": {"host_band_gap_eV": 6.62, "stable_charges": [3, 1, 0, -1], "further_charges_may_be_stable": true, "transition_levels": [{"charges": "+3/+1", "above_valence_band_eV": 0.68, "below_conduction_band_eV": 5.94}, {"charges": "+1/0", "above_valence_band_eV": 2.17, "below_conduction_band_eV": 4.45}, {"charges": "0/-1", "above_valence_band_eV": 2.39, "below_conduction_band_eV": 4.22}], "formation_energy_with_fermi_level_at_valence_band_top_eV": {"+3": null, "+2": 0.6, "+1": null, "0": 3.42, "-1": 5.81}, "formation_energy_with_fermi_level_in_mid_gap_eV": 2.5, "growth_for_these_energies": {"favours_the_defect": "most", "chemical_potentials_from_elements_at_0_K_eV": {"S": -1.22, "Cl": -1.2}, "in_equilibrium_with": ["Cl₂ gas at 1000 K and 1 bar", "H₂ gas at 1000 K and 1 bar", "solid BaCl₂ from the Materials Project", "solid BaCl₂·2H₂O from the Materials Project", "solid BaSO₄ from the Materials Project"]}, "unpaired_electrons": {"+3": null, "+1": null, "0": 1, "-1": 0}, "capture_of_a_carrier": {"charge_before": 0, "captures": "electron", "zero_phonon_line_eV": 4.22, "relaxation_energy_eV": 1.35, "mean_phonon_energy_meV": 79, "huang_rhys_factor": null, "classical_barrier_to_nonradiative_capture_eV": 1.53, "emission_peak_if_radiative_eV": 2.88, "emission_width_at_300_K_eV": 0.81}}, "ground_state": {"method": "r²SCAN", "program": "our DFT code", "energy_above_hull_meV_per_atom": 1, "magnetic_order": "none"}, "notes_on_the_results": {"notes": ["Charges from +3 to −1 were calculated, in a supercell of 72 atoms whose images lie 10.2 Å apart. There, at one mean-value k-point, away from Γ, VASP relaxed 16 defect structures with PBEsol, and then, with r²SCAN, the best at each charge that the defect held. A relaxation stops, often at its first step in the second functional, once it is predicted to gain under 4 meV more in the first or 8 meV in the second, and that gain is counted. One that runs out of steps may have up to 50 meV left. The size correction (after Kumagai and Oba) uses a static permittivity of 7.0 to 11.5 by axis. Of two sites it is on the one that is lowest at a charge of −1, by 0.32 eV in PBEsol. Its other charges were started only there, and on another site its levels may differ.", "Aligned by the mean electrostatic potential, HSE06's valence-band top lies 0.56 eV below r²SCAN's, and its conduction-band bottom 0.16 eV above r²SCAN's, whose gap is 5.89 eV with the supercell's settings. Unless it is said below, a deep level stays put while those edges move, so its depth changes by that edge's shift.", "The formation energies and levels are from single points in our DFT code with r²SCAN, at the same k-point, on the structures that VASP relaxed: the perfect cell's and the defect's at charges of +3, +2, +1, 0 and −1. The elements' energies are our DFT code's too, as the chemical potentials are. The structures, the spins, the orbitals that decide which states count and the relaxation that follows a capture are VASP's. So are r²SCAN's own gap and band edges above, and the energy by which the perfect crystal traps a carrier, which therefore compares only roughly with the energies here.", "The level (+3/+1) takes more than one electron at once, but there the charge +2 lies 0.03 eV higher, so near that a negative U isn't shown.", "At a charge of −1, it has 4 H at 2.02 to 3.11 Å and 3 Ba at 3.10 to 3.17 Å, where Cl had 4 H at 2.25 to 3.09 Å and 3 Ba at 3.17 to 3.22 Å. At a charge of 0, with one unpaired electron and 84% of the atoms' spin on one S, it has 3 H at 2.09 to 3.28 Å and 2 Ba at 3.17 to 3.25 Å, where Cl had 4 H at 2.25 to 3.09 Å and 3 Ba at 3.17 to 3.22 Å (of which 1 Ba is now 3.45 Å away and 1 H is now 3.06 Å away), and lies 0.3 Å off the site. At a charge of +1, it has 2 H at 2.07 to 2.39 Å, 1 Cl at 2.07 Å and 1 Ba at 3.16 Å, where Cl had 4 H at 2.25 to 3.09 Å and 3 Ba at 3.17 to 3.22 Å (of which 2 Ba are now 3.47 to 4.01 Å away and 2 H are now 3.40 to 3.63 Å away), and lies 0.9 Å off the site, and one Cl atom has moved 0.9 Å towards the defect's site. At a charge of +3, it has 1 H at 1.97 Å and 2 Cl at 2.09 Å, where Cl had 4 H at 2.25 to 3.09 Å and 3 Ba at 3.17 to 3.22 Å (of which 3 Ba are now 3.75 to 4.12 Å away and 3 H are now 2.95 to 3.34 Å away), and lies 1.1 Å off the site, and 2 O atoms have moved 1.2 to 1.3 Å towards the defect's site.", "These energies put the crystal 1 meV per atom above its competing phases of other formulas, which is within the functional's error, so it is taken as level with them, which narrows the chemical potentials' range or fixes them.", "At a charge of 0 the defect can capture an electron from the conduction-band bottom, which frees 4.22 eV. The atoms then move, by 7.0 amu^½ Å in mass-weighted distance, and give 1.35 eV to phonons, so the emission peaks at 2.88 eV. Of that relaxation, 0.43 eV is the correction for the cell's size, mostly for the ions' polarisation beyond it. The motion and its forces are only those within the cell. By the forces that set off that motion, the phonons' mean energy is 79 meV, and so the Huang–Rhys factor is 17. That makes the band 0.77 eV wide at half its height in the cold, and 0.81 eV at 300 K. The two states' parabolas cross 1.5 eV up, which is the classical barrier to capture without light. Any error in HSE06's gap passes into these energies. Stiff modes rule the phonons' mean energy, and far softer ones the atoms' motion, so that Huang–Rhys factor can't be trusted. The electron is taken from its band's edge, though by this method it first traps itself in this crystal, by 0.91 eV, which would lower the zero-phonon line by as much. In our tests in GaN, this method's emission peaks were 0.15 to 0.9 eV too low.", "At a charge of +3 at least one starting structure didn't settle, or rearranged the whole cell, and is left out.", "Cl₂, H₂ and O₂ are taken as no richer than at 1000 K and 1 bar, and all else is at 0 K. With the Fermi level near enough to the valence-band top, or less than 0.81 eV below the conduction-band bottom, its energy is below zero, so it would form until it had pushed the Fermi level back.", "The size correction reaches 1.9 eV, so the energy at a charge of +3 is less sure. By this method, the last hole at a charge of +3 is bound hardly more deeply, if at all, than one that traps itself in the perfect crystal, which gains 1.04 eV with its self-interaction avoided. So it may belong or pass to the host, and that charge may not be stable. The charge 0 is stable by only 0.11 eV, which is within this method's error, so it may not be stable at all. Only the nearest neighbours are listed, so longer bonds may be left out. HSE06 often makes so wide a gap too narrow, by a few tenths of an eV or, in the widest, by over 2 eV, so levels may lie further from one edge or both than is given, and one just inside the true gap may be missed. The edges' error also passes into the formation energies of charged states, and of those with a shallow or localised carrier.", "At a charge of +1 this S may be lower if it bonds to a chalcogen atom of the host's, which the search didn't try at that charge. So the values that this is likeliest to change aren't given, and the others are for the structures that were found.", "With two or more holes, this defect may have a lower structure than the search found, since the atoms around it can then bond or move in more ways than were tried. So the values that this is likeliest to change aren't given, and the others are for the structures that were found."]}, "run_times": {"this_property": ["Our DFT code, r²SCAN single point (24 atoms, 24 k-points): 13 s on 4 vCPUs (AMD EPYC).", "Our DFT code, HSE06 single point with band energies (24 atoms, 12 k-points, bands at 2 k-points): 88 s on 16 vCPUs (AMD EPYC).", "Our DFT code, r²SCAN single point with band energies (24 atoms, 48 k-points, bands at 4 k-points): 22 s on 4 vCPUs (AMD EPYC).", "Our DFT code, r²SCAN DFPT Γ-point phonons, permittivity and Born charges with their ground state (24 atoms, 24 k-points, further k-points of its own for the field's response): 49 s on 16 vCPUs (AMD EPYC).", "pydefect, finite-size charge corrections, 21 runs: 2 to 3 s each on 4 vCPUs (AMD EPYC), summing to 48 s.", "Our DFT code, r²SCAN single point, 6 runs (72 atoms, 1 k-point): from 30 s (charged cell) to 89 s (spin-polarised) on 4 vCPUs (Intel Xeon), summing to 5.3 min.", "Its runs, timed or not, include those on the perfect crystal, and any on an element, but not those behind its hull of competing phases."]}}